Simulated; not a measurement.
{"formula": "Zr4GaC2", "space_group": "Cmcm", "property": "plasma frequency and Fermi velocity", "method": {"name": "r²SCAN", "program": "The DFT code and BoltzTraP2 26.3.1", "known_error": "In our tests on 28 metals, its plasma frequencies missed the measured ones by 13% in the median and were mostly too high, most of all in the magnets Fe and FeSn, at 1.7 and 2.6 times the measured."}, "notes": ["BoltzTraP2 interpolated the bands from 420 irreducible k-points. The sums over the Fermi surface are at 300 K, without spin–orbit coupling. The plasma frequency is Drude's, unscreened. All electrons are taken to have one mean free path λ, which isn't calculated. Correlations that make electrons heavier are left out."], "structure": {"cell": {"a": 3.424, "b": 11.355, "c": 11.876}, "sites": [["Zr", "4a", 0, 0, 0], ["Zr", "4c", 0, 0.4239, 0.25], ["Zr", "8f", 0, 0.2621, 0.6068], ["Ga", "4c", 0, 0.1102, 0.25], ["C", "8f", 0, 0.3637, 0.0601]], "relaxed_in": "r²SCAN", "starting_structure": "a calculated one from the Alexandria database"}, "values": {"plasma_frequency_eV": 3.36, "rms_fermi_velocity_1e5_m_per_s": 3.93, "resistivity_times_mean_free_path_1e-16_ohm_m2": 17.9, "lowest_plasma_frequency_eV": 2.48, "highest_plasma_frequency_eV": 4.35, "resistivity_times_mean_free_path_along_best_axis_1e-16_ohm_m2": 11.3, "resistivity_times_mean_free_path_along_worst_axis_1e-16_ohm_m2": 29.9}, "ground_state": {"method": "r²SCAN", "program": "dft", "energy_above_hull_meV_per_atom": 30, "magnetic_order": "none"}, "notes_on_the_results": {"notes": ["The plasma frequency is 4.35 eV along a, 2.97 along b and 2.48 along c, with a root mean square of 3.36.", "The resistivity times λ is 11.3 × 10⁻¹⁶ Ω m² along a, 21.9 along b and 29.9 along c, with a harmonic mean of 17.9."]}, "run_times": {"this_property": ["r²SCAN single point with band energies, 5 runs (14 atoms, 192 k-points): from 11 s (bands at 68 k-points) to 23 s (bands at 420 k-points) on 16 vCPUs (AMD EPYC), summing to 85 s.", "BoltzTraP2, band interpolation and Boltzmann transport, 3 runs (14 atoms, 7 bands): from 3 s (68 irreducible k-points) to 4 s (420 irreducible k-points) on 4 vCPUs (Intel Xeon), summing to 11 s.", "Together these used 23 vCPU-minutes."]}}